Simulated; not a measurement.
{"formula": "C28H26CuN4O10", "space_group": "P-1", "property": "orbital make-up of the electronic states", "method": {"name": "r²SCAN+rVV10, with Löwdin's projections of the states", "program": "our DFT code", "known_error": "In our tests on 61 crystals, our DFT code and VASP agreed within 0.05 eV on a centre and 1 point on a share nine times in ten, but another choice of orbitals often changes a share by 10 to 60% of itself, and typically moves a centre by 0.1 eV, or by 0.3 for an early metal's d and 0.7 for a metal's p."}, "notes": ["Our DFT code projects the states on free atoms' orbitals, made orthogonal by Löwdin's method, and our own script averages over energy, so counts and shares are approximate.", "A shell's centre is the mean energy of the middle 80% of its filled states, over all its element's atoms, and its marks are the means around their 10% and 90% points. Its count includes its share of the bonds, so a formally empty shell has one too.", "Energies are from the valence-band top, and states are counted down to −12 eV. A shell may have gaps between its marks, so its centre is a mean and needn't be a level. Weight in a distant band can pull a mark far out, and the centre too.", "The shares of the highest filled and the lowest empty state are means over any states that are degenerate with them. Those within 0.3 eV can differ, since a flatter band nearby can outweigh that state.", "The rest of the states lies in shells that aren't named, such as most elements' outer s, or in no orbital, as between the atoms. Most metals' empty p shells aren't projected on, so their neighbours' counts and shares take in part of that weight.", "The remaining notes are on the crystal's structure and ground state.", "r²SCAN binds monovalent Cu in oxides too weakly against divalent Cu and the metal, by about 0.1 eV for each Cu atom in our test against measurement. So it makes Cu₂O unstable against CuO and Cu, though the real one is stable.", "Without a U, the gap in r²SCAN+rVV10 of a compound with moments on an open d shell can be several times too narrow.", "r²SCAN+rVV10 can choose the wrong magnetic order, or give one to a crystal that really has none."], "caution": "Some of these results are doubtful; see the notes after them.", "values": {"filled_shells": {"N 2p": {"electrons_per_atom": 3.7, "centre_eV": -5.42, "lower_mark_eV": -9.8, "upper_mark_eV": -1.6}, "H 1s": {"electrons_per_atom": 0.6, "centre_eV": -6.63, "lower_mark_eV": -10.1, "upper_mark_eV": -3.3}, "Cu 3d": {"electrons_per_atom": 9.3, "centre_eV": -1.95, "lower_mark_eV": -4.3, "upper_mark_eV": -0.3}, "C 2p": {"electrons_per_atom": 2.5, "centre_eV": -5.39, "lower_mark_eV": -9.5, "upper_mark_eV": -1.7}, "O 2p": {"electrons_per_atom": 4.7, "centre_eV": -3.77, "lower_mark_eV": -7.6, "upper_mark_eV": -1.2}}, "shares_within_0.3_eV_of_the_valence_band_top_percent": {"Cu 3d": 48, "O 2p": 29, "N 2p": 10, "C 2p": 5, "H 1s": 1, "the rest": 6}, "shares_within_0.3_eV_of_the_conduction_band_bottom_percent": {"Cu 3d": 56, "O 2p": 15, "N 2p": 11, "C 2p": 9, "H 1s": 1, "the rest": 8}, "shares_of_the_highest_filled_state_percent": {"Cu 3d": 65, "O 2p": 26, "N 2p": 2, "C 2p": 2, "the rest": 4}, "shares_of_the_lowest_empty_state_percent": {"Cu 3d": 54, "O 2p": 15, "C 2p": 11, "N 2p": 11, "H 1s": 1, "the rest": 8}, "other_spins_edge_below_the_valence_band_top_eV": 0.13, "other_spins_edge_above_the_conduction_band_bottom_eV": 0.47, "top_and_bottom_have_opposite_spins": false}, "structure": {"cell": {"a": 7.778, "b": 9.39, "c": 9.803, "alpha": 75.39, "beta": 74.12, "gamma": 86.97}, "sites": [["N", "2i", -0.0002, 0.9147, 0.2057], ["N", "2i", 0.3223, 0.8651, 0.5682], ["H", "2i", -0.0154, 0.5153, 0.1848], ["H", "2i", 0.004, 0.7496, 0.6059], ["H", "2i", 0.1901, 0.6453, 0.2715], ["H", "2i", 0.2573, 0.2905, 0.4808], ["H", "2i", 0.2521, 0.18, 0.74], ["H", "2i", 0.2521, 0.9994, 0.169], ["H", "2i", 0.225, 0.803, 0.6493], ["H", "2i", 0.2465, 0.8365, 0.9013], ["H", "2i", 0.3334, 0.4759, 0.7424], ["H", "2i", 0.3936, 0.9586, 0.847], ["H", "2i", 0.4038, 0.2198, 0.0602], ["H", "2i", 0.4228, 0.9044, 0.5988], ["H", "2i", 0.3941, 0.6523, 0.85], ["Cu", "1a", 0, 0, 0], ["C", "2i", 0.0047, 0.7965, 0.4929], ["C", "2i", 0.0509, 0.2688, 0.0855], ["C", "2i", 0.121, 0.4797, 0.1776], ["C", "2i", 0.1401, 0.1653, 0.699], ["C", "2i", 0.1416, 0.2269, 0.5545], ["C", "2i", 0.1415, 0.9365, 0.2505], ["C", "2i", 0.1495, 0.8803, 0.3939], ["C", "2i", 0.1806, 0.3578, 0.1202], ["C", "2i", 0.2338, 0.5514, 0.2264], ["C", "2i", 0.3113, 0.9186, 0.432], ["C", "2i", 0.3562, 0.3115, 0.108], ["C", "2i", 0.4079, 0.5007, 0.2196], ["C", "2i", 0.4689, 0.3822, 0.1587], ["C", "2i", 0.4702, 0.4303, 0.724], ["O", "2i", 0.1164, 0.1866, -0.0001], ["O", "2i", 0.112, 0.723, 0.8518], ["O", "2i", 0.2995, 0.9114, 0.9322], ["O", "2i", 0.4278, 0.0026, 0.3374], ["O", "2i", 0.4895, 0.6675, 0.3392]], "relaxed_in": "r²SCAN+rVV10", "starting_structure": "a measured one from the Crystallography Open Database"}, "ground_state": {"method": "r²SCAN+rVV10", "program": "our DFT code", "energy_above_hull_meV_per_atom": 201, "magnetic_order": "ferromagnetic", "kind_of_order_is_decided_in_this_method": false}, "notes_on_the_results": {"notes": ["What a shell has below the lowest energy that is counted, as in the 2s bands of N, O and F, is left out, so its count can be short. That limit may run through a band here, so the marks and centres of H 1s may depend on it.", "The remaining notes are on the crystal's structure and ground state.", "The magnetic order is undecided, since the lowest states are too close to rank with confidence. The spins lie 7.8 Å or more apart and hardly couple, so they would be paramagnetic at all but the lowest temperatures."]}, "run_times": {"this_property": ["Our DFT code, r²SCAN+rVV10 single point with density of states (69 atoms, 36 k-points, 288-point k-mesh for the density of states, spin-polarised): 9.2 min on 16 vCPUs (Intel Xeon)."]}}